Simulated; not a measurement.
{"material": "amorphous Si₇₇Sr₁₄Mg₉ oxide", "nominal_atomic_percent": {"Mg": 3.25, "O": 63.9, "Si": 27.8, "Sr": 5.05}, "how_its_cells_were_made": "The learned potential PET-MAD-S 1.6 cooled 6 melts of about 100 atoms (starting temperature 4100 to 4400 K) at 89 to 97 K/ps, with its pressure corrected to DFT's, to 45% of their starting temperature, and then to 300 K in a few ps. VASP, in r²SCAN+rVV10 without spin, then relaxed each glass's atoms and volume at 0 K. Springs kept the hot anions from pairing. So fast a quench leaves more disorder than a real glass has, and the composition may really crystallise or unmix.", "cell": "Number 3 of 6. One cell's values scatter about the glass's.", "atoms_in_the_cell": {"Mg": 4, "O": 65, "Si": 28, "Sr": 5}, "structure": {"method": "A learned potential's quench, last relaxed in r²SCAN+rVV10 by our DFT code.", "cubic_cell_side_angstrom": 11.478, "positions_angstrom": {"Mg": [[6.75, 1.01, 9.66], [9.96, 1.11, 4.21], [5.44, 9.97, 9.64], [10.04, 4.53, 3.0]], "O": [[6.18, 2.22, 5.77], [9.42, 9.1, 10.96], [8.8, 1.68, 5.86], [6.92, 8.41, 11.31], [4.11, 6.91, 3.8], [1.3, 1.9, 6.12], [2.27, 3.73, 0.58], [1.15, 8.92, 0.95], [3.21, 2.25, 10.11], [0.46, 4.31, 2.42], [6.45, 9.11, 7.73], [1.54, 3.66, 8.06], [4.26, 9.45, 6.24], [5.33, 4.31, 7.12], [3.27, 1.27, 7.67], [5.65, 5.53, 2.24], [5.48, 8.33, 2.0], [10.49, 6.0, 4.21], [7.24, 10.66, 10.08], [1.8, 9.69, 5.25], [3.05, 4.74, 2.89], [5.18, 4.5, 4.52], [10.74, 7.91, 8.41], [1.91, 5.75, 6.42], [4.49, 9.51, 11.3], [8.26, 9.12, 5.77], [8.4, 4.29, 6.28], [7.13, 11.35, 6.68], [4.16, 8.73, 8.74], [0.06, 10.26, 9.04], [7.46, 10.4, 3.63], [4.91, 0.32, 9.38], [9.71, 5.77, 9.6], [6.33, 0.68, 2.01], [10.74, 7.29, 1.93], [8.78, 8.04, 3.43], [10.69, 3.21, 6.98], [7.43, 2.03, 8.15], [11.05, 9.76, 6.52], [11.22, 11.17, 4.23], [6.7, 3.21, 2.02], [3.62, 2.86, 5.61], [3.99, 9.58, 3.73], [11.43, 7.16, 10.93], [3.41, 5.48, 8.57], [9.01, 0.8, 2.61], [2.24, 11.37, 9.62], [3.34, 0.27, 5.21], [4.44, 2.22, 1.02], [8.45, 5.19, 2.09], [1.7, 6.3, 1.21], [4.79, 6.91, 11.32], [0.28, 1.37, 8.56], [5.05, 6.95, 6.98], [11.25, 8.57, 4.15], [6.9, 5.23, 0.06], [6.26, 8.22, 4.42], [4.52, 4.33, 10.95], [5.91, 5.71, 9.19], [0.93, 6.02, 8.94], [6.77, 2.09, 11.17], [8.09, 10.42, 1.13], [9.0, 9.94, 8.07], [0.06, 0.46, 11.11], [10.21, 3.14, 4.41]], "Si": [[6.98, 4.75, 1.69], [7.71, 11.4, 2.37], [9.47, 3.24, 5.86], [4.93, 8.28, 3.5], [3.6, 3.09, 11.42], [7.98, 9.73, 11.14], [1.82, 4.76, 1.74], [7.73, 9.89, 7.08], [7.35, 1.48, 6.65], [10.31, 7.42, 3.55], [0.59, 0.2, 9.67], [11.02, 6.66, 9.42], [6.08, 2.01, 1.11], [7.71, 8.93, 4.26], [5.14, 3.46, 5.74], [0.58, 7.45, 0.95], [5.36, 8.34, 0.41], [10.56, 9.46, 8.02], [1.92, 5.26, 7.91], [4.85, 5.64, 7.91], [2.9, 1.51, 6.14], [0.58, 2.51, 7.49], [3.33, 10.12, 5.11], [3.46, 0.93, 9.23], [4.93, 8.53, 7.37], [4.49, 5.39, 3.36], [5.48, 5.56, 10.78], [0.2, 9.86, 5.03]], "Sr": [[2.33, 8.91, 10.26], [10.77, 10.58, 1.34], [8.05, 4.36, 8.6], [8.92, 6.83, 0.22], [1.05, 4.42, 4.81]]}}, "density": {"method": "The volume that VASP's r²SCAN+rVV10 gave after the learned potential's quench.", "known_error": "It was 4% from the measured density (root mean square) in 45 oxide glasses and dense films.", "g_per_cm3": 2.59}, "thermal_conductivity": {"method": "Calculated by the harmonic theory of Allen and Feldman, in r²SCAN+rVV10 without spin, by our plane-wave PAW DFT code. That relaxed the cell's atoms again at its volume, to 0.003 eV/Å, and found its force constants by perturbation theory, at 500 eV and Γ. They were interpolated to 4×4×4 wavevectors, with the long-ranged forces of the Born charges. A mode's diffusivity sums its couplings to the others by the heat flux, and we gave that sum's delta function a Gaussian's standard deviation of 1.4 meV, which is four spacings of the lower half of the modes. The modes have Bose–Einstein statistics, and the structure is frozen at every temperature. Anharmonicity, the long free paths of sound waves, any electrons' heat and a film's interfaces are left out.", "known_error": "It usually reads low, and it failed its check on films. For about 55 bulk oxide glasses at room temperature, it gave a median 0.8 of the measured value, and 0.65 to 1.1 for eight in ten. About a quarter of those were measured as diffusivities, which we multiplied by our own heat capacities. For 19 oxide and nitride films the median was 0.8 too, but that range was 0.5 to 1.6, and it predicted the changes between one laboratory's films no better than assuming none. In–Zn and In–Ga–Zn oxides read 0.45 to 0.75, and no oxide of Hf or Zr could be checked. Other temperatures are nearly unchecked, and the cold values can be much lower still, as Si₃N₄'s was at 100 K.", "at_300_k_w_per_m_k": 0.877, "along_x_y_and_z_at_300_k_w_per_m_k": [0.934, 0.92, 0.776], "by_temperature_w_per_m_k": {"100 K": 0.448, "150 K": 0.616, "200 K": 0.732, "250 K": 0.815, "300 K": 0.877, "400 K": 0.96, "500 K": 1.01, "600 K": 1.04}}, "dielectric_response": {"method": "Perturbation theory in r²SCAN+rVV10 by our DFT code, on a shifted 2×2×2 mesh, with the ions' part from the harmonic modes at Γ. One soft mode can dominate that part in a cell.", "known_error": "These weren't themselves checked against measurements. In 356 oxide cells both constants were a median 2% above those of a method in VASP, whose static constant erred by about 25% against measured oxides. That one was 1.6 to 1.8 times too high for five of nine films with much La or Zr, and only 0.4 to 0.6 of the four highest measured constants, those of Nb₂O₅, SrTa₂O₆, LaLuO₃ and a bismuth borate.", "electronic_dielectric_constant": 2.3, "static_dielectric_constant": 5.34, "mean_born_charges_e": {"Mg": 1.92, "O": -1.67, "Si": 3.19, "Sr": 2.36}}, "run_times": ["r²SCAN+rVV10 relaxation, perturbation theory with a field and Allen–Feldman sums in our DFT code (102 atoms): 572 s on 16 vCPUs (AMD EPYC)."]}